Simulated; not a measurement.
{"fragment": "CHC(O)O", "formula": "C2HO2", "face": "Rh(211)", "about": "Part of a network of reactions for the thermal atomic layer deposition of Rh on itself. The slab was cut from the crystal at rev-vdW-DF2's lattice (a = 3.811 Å), and is 8.4 Å thick, with its lowest 50% of atoms held. It has (111) terraces three atoms wide, between (100) steps. In rev-vdW-DF2's tests of this slab with Cl, CO and an adatom, a finer k-mesh than the energies' moved an energy of adsorption by up to 0.02 eV (1.3%), a wider cell (where the site was the same) by 0.006 eV (0.4%), and more held layers by 0.03 eV (1.7%), where the percentages are of those energies' mean size. The clean slab has no moment in rev-vdW-DF2, but r²SCAN+rVV10 has a magnetic state that is 2 meV an atom lower, which isn't used.", "method": "Plane-wave PAW DFT. rev-vdW-DF2 made the structures and vibrations, from starts that learned potentials proposed, and r²SCAN+rVV10, optB88-vdW and RPBE are single points on those structures. optB88-vdW is close kin to rev-vdW-DF2, so their agreement shows little, and RPBE has no dispersion, so it binds large fragments too weakly. A star marks what is adsorbed. Each fragment is alone in its cell on a clean face, where a film that grows is crowded and rough. Energies are electronic, with no zero-point energy unless they say so. The slab is Rh72, with its lowest 36 atoms held, in a cell of 1.07 nm² by 25 Å, with a dipole correction. Its k-mesh is 2×2 shifted for structures and 3×3 for energies, which are extrapolated from a Gaussian smearing of 0.2 eV. Each energy had a search for lower electronic states. rev-vdW-DF2's also tested for a magnet, and the other methods have spin only where it found one. Free molecules and solids were relaxed in rev-vdW-DF2 too, in cells and meshes of their own, and each method has one cutoff for them and the slab. Atoms count as bonded within 1.22 times the sum of their covalent radii plus 0.1 Å, and hollows of different stacking aren't told apart. Wavenumbers are with the slab held still, so by the reduced mass the stretch of a bond to one of its atoms is too low, by up to about half where that atom is much the lighter.", "search": "The learned potential PET-MAD relaxed 112 starts, which were made by docking it at random sites. It then tried 64 changes to the lowest. Another learned potential relaxed 144 more starts. DFT relaxed 5 of the proposed structures.", "known_errors": ["Against 9 binding energies of H, O and small molecules on Ru, Rh and Ir, derived from measurements, the mean absolute error was 0.33 eV (29% of the mean size) in rev-vdW-DF2, 0.49 (43%) in r²SCAN+rVV10, 0.33 (29%) in optB88-vdW and 0.29 (25%) in RPBE. In rev-vdW-DF2, all of them were too strong. RPBE's error is mostly that of NH₃ and two alkanes, which it binds too weakly or not at all. In rev-vdW-DF2, 7 differences between them of over 0.2 eV (0.61 on average) were 25% off, and 100% had the right sign. So rev-vdW-DF2 missed our pass mark (0.2 eV and 25%, with differences under 50% off and 85% right in sign). Trends between faces are barely tested. No measured case had a halogen, a precursor or a large ligand, or was on Mo or a compound.", "A random 75 early fragments were searched again, about three times as hard and from another seed. In rev-vdW-DF2 that found a state over 0.1 eV lower (3% of a mean formation energy) in 6 of them, by at most 0.8 eV. The larger ones among them had had about 50 to 65 starts on PET-MAD, where later ones have 112."], "first_starts_that_became_something_else_on_PET-MAD": {"OCHCO*": 1}, "formation_energy_eV": {"reaction": "2 CH4(g) + 2 H2O(g) → CHC(O)O* + 5.5 H2(g)", "rev-vdW-DF2": 2.49, "r²SCAN+rVV10": 2.59, "optB88-vdW": 2.41, "RPBE": 3.9, "range": "1.49 eV, 52% of their mean size (0.18 eV without RPBE)", "signs": "agree"}, "in_rev-vdW-DF2": {"bonded": "C to 2 Rh; O to 1 Rh (×2)", "bonds_to_the_slab_Å": {"C1–Rh(s)": [2.02, 2.04], "O4–Rh(s)": [2.14], "O5–Rh(s)": [2.08]}, "own_bonds_Å": {"C1–H2": 1.1, "C1–C3": 1.49, "C3–O4": 1.28, "C3–O5": 1.29}, "bader_charge_e": -0.8, "bader_charges_e": {"C1": -0.23, "H2": 0.07, "C3": 1.48, "O4": -1.06, "O5": -1.06}, "work_function_eV": {"clean": 5.15, "with_it": 5.35}, "d_band_centre_of_the_bonded_atoms_when_clean_eV": -1.73, "largest_move_of_a_slab_atom_Å": 0.1, "wavenumbers_cm-1": "106 126 248 286 305 431 550 636 683 728 901 1083 1265 1325 2941", "poses_and_their_eV_above_it_on_the_structures_mesh": [["C to 2 Rh; O to 1 Rh (×2)", 0.0], ["C to 3 Rh; O to 2 Rh; O to 1 Rh", 0.18], ["C to 2 Rh; O to 2 Rh", 0.25], ["C to 2 Rh; C to 1 Rh; O to 1 Rh (×2)", 0.29], ["C to 2 Rh; O to 2 Rh", 0.36]], "structure_Å": "C1 0.00 0.00 0.72; H2 -0.42 0.81 1.34; C3 1.32 -0.48 1.21; O4 2.27 0.37 1.31; O5 1.48 -1.72 1.54; Rh(s) 0.13 0.41 -1.27; Rh(s) -1.31 -1.35 -0.01; Rh(s) 2.59 1.23 -0.62; Rh(s) 0.82 -3.04 0.07"}, "run_times": ["a search for a fragment's poses with the learned potential PET-MAD (77 atoms): 505 s on 16 vCPUs (AMD EPYC).", "relaxations with a learned potential, and not DFT (77 atoms): 26 s on one shared H100.", "rev-vdW-DF2 relaxation of a slab, 6 runs (72 to 77 atoms): 34 to 167 s each on 16 vCPUs (AMD EPYC, Intel Xeon).", "rev-vdW-DF2 single point on a slab, with a search for lower electronic states, 3 runs (72 to 77 atoms): 25 to 710 s each on 16 vCPUs (AMD EPYC, Intel Xeon).", "r²SCAN+rVV10 single point on a slab, with a search for lower electronic states, 2 runs (72 to 77 atoms): 122 to 266 s each on 16 vCPUs (AMD EPYC).", "optB88-vdW single point on a slab, with a search for lower electronic states, 2 runs (72 to 77 atoms): 38 to 112 s each on 16 vCPUs (AMD EPYC).", "RPBE single point on a slab, with a search for lower electronic states, 2 runs (72 to 77 atoms): 29 to 53 s each on 16 vCPUs (AMD EPYC).", "rev-vdW-DF2 force constants of an adsorbate by finite differences in the DFT code (77 atoms): 459 s on 16 vCPUs (AMD EPYC)."]}